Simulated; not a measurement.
{"formula": "BaHf(BO3)2", "space_group": "R-3c", "property": "relaxed structure and formation energy", "method": {"name": "r²SCAN", "program": "dft", "known_error": "On oxides and halides in our tests, it missed measured formation enthalpies by 0.07 eV per atom and volumes by 1% on average. Its competing phases and elements may have used any of our builds. Put on one zero, their energies agreed within 0.13 meV per atom in nine of ten, but about one magnetic run in fifty ended in another state."}, "notes": ["A learned potential took the relaxation's first steps, and DFT finished it. No distortion of lower symmetry was looked for, except any that an order of spins or orbitals brings, so the crystal may be unstable against one.", "The values with spin–orbit coupling rest on a further run, with no atom moved. All the others leave it out.", "The hull is built from a list of measured and predicted phases of these elements, in the same method. Most of those were relaxed by a learned potential and then loosely by DFT, which in a few left the potential's cell as it was.", "In our tests the cohesive energies of 22 transition metals missed by 0.4 eV per atom on average, and a compound carries its elements' errors in proportion.", "The formation energy is relative to bcc Ba, hcp Hf, α-rhombohedral B and O₂ molecules.", "The gap in r²SCAN is typically 20 to 30% too narrow, by our tests."], "values": {"formation_energy_eV_per_atom": -3.208, "energy_above_hull_meV_per_atom": 0, "cohesive_energy_eV_per_atom": 6.99, "band_gap_eV": 5.4, "gap_is_direct": true, "least_direct_gap_eV": 5.4, "density_g_per_cm3": 5.53, "volume_Å3_per_atom": 13.02, "magnetic_order": "none", "formation_energy_with_spin_orbit_eV_per_atom": -3.206, "band_gap_with_spin_orbit_eV": 5.38, "least_direct_gap_with_spin_orbit_eV": 5.38, "dimensions_of_bonding": 3, "is_polar": false, "nearest_neighbours_Å": {"B–O": 1.37, "Hf–O": 2.07, "Ba–O": 2.79}, "neighbours": {"Ba": "12 O (6 at 2.79 and 6 at 3.29 Å)", "Hf": "6 O at 2.07 Å [HfO₆ octahedron]", "B": "3 O at 1.37 Å", "O": "1 B at 1.37 Å, 1 Hf at 2.07 Å (B–O–Hf 137°) and 2 Ba at 2.79 and 3.29 Å"}, "shortest_distances_of_other_pairs_Å": {"Ba–B": 3.39}, "lowest_mixture_of_other_formulas": [{"formula": "BaB2O4", "space_group": "P2_1/c", "share_of_atoms": 0.7, "formation_energy_eV_per_atom": -2.903, "structure_is_from": "our own calculations"}, {"formula": "HfO2", "space_group": "P2_1/c", "share_of_atoms": 0.3, "formation_energy_eV_per_atom": -3.802, "structure_is_from": "the Materials Project"}], "energy_above_that_mixture_meV_per_atom": -35}, "measured": ["Measured at 295 K, in space group R3c: a = 5.154 Å and c = 33.901 Å (Mączka et al., Journal of Solid State Chemistry, 2015; COD 1562044). The relaxed volume is 0.2% larger. The relaxed crystal is more symmetric than the measured one: its atoms are displaced by up to 0.08 Å.", "Measured on BaHfB2O6 (R3c): volume 13.00 Å³/atom (295 K, diffraction)."], "structure": {"cell": {"a": 5.155, "c": 33.952}, "sites": [["Ba", "6a", 0, 0, 0.25], ["Hf", "6b", 0, 0, 0], ["B", "12c", 0, 0, 0.1312], ["O", "36f", 0.0334, 0.4593, 0.2971]], "relaxed_in": "r²SCAN", "before_relaxation": {"source": "a measured one from the Crystallography Open Database", "space_group": "R3c", "cell": {"a": 5.154, "c": 33.901}, "sites": [["Ba", "6a", 0, 0, 0], ["Hf", "6a", 0, 0, 0.2496], ["B", "6a", 0, 0, 0.1188], ["B", "6a", 0, 0, 0.3811], ["O", "18b", 0.0292, 0.4709, 0.045], ["O", "18b", 0.1186, 0.3681, 0.2844]]}}, "notes_on_the_results": {"notes": ["The crystal's relaxation began in space group R3c with 20 atoms in the primitive cell, and ended within 0.03 Å of the higher symmetry of space group R-3c.", "Through its 12 O, Ba shares edges with 6 Ba, 6 Hf and 6 B. Through its 6 O, Hf shares edges with 6 Ba, and corners with 6 B. Through its 3 O, B shares edges with 3 Ba, and corners with 3 Hf.", "The BaB₂O₄ in the mixture lies 8 meV per atom below a measured form, which is in space group R3c (COD 2015570).", "No other structure of this formula was found to lie lower.", "No moments survive from a start with parallel spins.", "The band gap is direct, at Γ."]}, "run_times": {"relaxation_and_ground_state": ["r²SCAN single point, 2 runs (20 atoms): 5 s (32 k-points) and 12 s (49 k-points, spin-polarised) on 4 vCPUs (AMD EPYC 9R45).", "r²SCAN relaxation, 2 runs (20 atoms): 32 s (196 k-points, 2 steps) and 33 s (49 k-points, 7 steps) on 4 vCPUs (Intel Xeon).", "r²SCAN single point with band energies, 2 runs (20 atoms, 49 k-points): 13 s (bands at 3 k-points) and 21 s (bands at 35 k-points) on 4 vCPUs.", "r²SCAN+SOC single point with band energies (20 atoms, 32 k-points, bands at 7 k-points): 53 s on 4 vCPUs (Intel Xeon 6975P-C).", "Together these used 11 vCPU-minutes."]}}